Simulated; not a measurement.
{"formula": "Ra2LaWO6", "space_group": "R-3m", "property": "relaxed structure and formation energy", "method": {"name": "r²SCAN+U (U = 3 eV on W)", "program": "dft", "known_error": "On oxides and halides with a U in our tests, it missed measured formation enthalpies by 0.03 eV per atom and volumes by 1% on average."}, "notes": ["A learned potential took the relaxation's first steps, and DFT finished it. No distortion of lower symmetry was looked for, except any that an order of spins or orbitals brings, so the crystal may be unstable against one.", "The values with spin–orbit coupling rest on a further run, with no atom moved and the spins started along c. All the others leave it out.", "The hull is built from a list of measured and predicted phases of these elements, in the same method. Most of those were relaxed by a learned potential and then loosely by DFT, which in a few left the potential's cell as it was.", "The energies of the metals with a U, and of O₂, F₂ and Cl₂, each have a shift that is fitted to measured formation enthalpies.", "The formation energy is relative to bcc Ra, double hcp La, W's fitted energy and O₂'s fitted energy.", "Nearly all the compounds of Ra from which the hull is built are copies of like elements' compounds, so a missing competing phase is likelier than usual.", "Radium has no stable isotope, so this crystal is radioactive.", "Its gap is called direct or indirect in the zone of the magnetic cell, which is twice as large as the crystal's primitive cell and folds its bands.", "The formation energy isn't corrected for spin–orbit coupling.", "The gap in r²SCAN+U may be too narrow, but a U on Mo or W can also open a gap in a crystal that is really a metal.", "The magnetic orders were compared without spin–orbit coupling, which is strong on W, and can change which is lowest.", "r²SCAN+U can choose the wrong magnetic order, or give one to a crystal that really has none.", "A U can give moments to a compound with one d electron that really has none, as it does the metal SrVO₃, and VO₂, whose ions really pair.", "With a U, an order of the d orbitals can distort a crystal far more than it really does."], "caution": "Some of these results are doubtful; see the notes after them.", "structure": {"cell": {"a": 6.209, "c": 14.913}, "sites": [["Ra", "6c", 0, 0, 0.2514], ["La", "3a", 0, 0, 0], ["W", "3b", 0, 0, 0.5], ["O", "18h", 0.1528, 0.8472, 0.5746]], "relaxed_in": "r²SCAN+U (U = 3 eV on W)", "before_relaxation": {"source": "a guess, made by putting other elements into another crystal's structure, with its cell estimated from like compounds, by learned potentials and a fit to DFT's volumes", "space_group": "Fm-3m", "cell": {"a": 8.731}, "sites": [["Ra", "8c", 0.25, 0.25, 0.25], ["La", "4a", 0, 0, 0], ["W", "4b", 0.5, 0.5, 0.5], ["O", "24e", 0.273, 0, 0]]}}, "values": {"formation_energy_eV_per_atom": -3.003, "energy_above_hull_meV_per_atom": 8, "band_gap_eV": 1.15, "gap_is_direct": false, "least_direct_gap_eV": 1.4, "density_g_per_cm3": 8.71, "volume_Å3_per_atom": 16.6, "magnetic_order": "antiferromagnetic", "kind_of_order_is_decided_in_this_method": false, "net_moment_μB_per_formula_unit": 0.0, "band_gap_with_spin_orbit_eV": 1.08, "dimensions_of_bonding": 3, "is_polar": false, "nearest_neighbours_Å": {"W–O": 1.99, "La–O": 2.38, "Ra–O": 3.07}, "neighbours": {"Ra": "12 O (6 at 3.07 and 6 at 3.11 Å) [RaO₁₂ cuboctahedron]", "La": "6 O at 2.38 Å [LaO₆ octahedron]", "W": "6 O at 1.99 Å [WO₆ octahedron]", "O": "1 W at 1.99 Å, 1 La at 2.38 Å and 4 Ra (2 at 3.07 and 2 at 3.11 Å)"}, "shortest_distances_of_other_pairs_Å": {"Ra–W": 3.71, "Ra–La": 3.75}, "lowest_mixture_of_other_formulas": [{"formula": "Ra2WO5", "space_group": "Pnma", "share_of_atoms": 0.667, "formation_energy_eV_per_atom": -2.834, "structure_is_by_analogy": true}, {"formula": "RaLa2O4", "space_group": "Pnma", "share_of_atoms": 0.233, "formation_energy_eV_per_atom": -3.459, "structure_is_by_analogy": true}, {"formula": "La2O3", "space_group": "P-3m1", "share_of_atoms": 0.083, "formation_energy_eV_per_atom": -3.771, "structure_is_from": "the Materials Project"}, {"formula": "W", "share_of_atoms": 0.017}], "energy_above_that_mixture_meV_per_atom": 8}, "notes_on_the_results": {"notes": ["The crystal's relaxation began in space group Fm-3m with 10 atoms in the primitive cell, and didn't keep that symmetry.", "Through its 12 O, Ra shares faces with 6 Ra, 4 La and 4 W, and corners with 12 Ra. Through its 6 O, La shares faces with 8 Ra, and corners with 6 W. Through its 6 O, W shares faces with 8 Ra, and corners with 6 La.", "Another structure of this formula, one built by analogy with a form of Ba₂TbWO₆, in space group C2/m, lies 1 meV per atom below the crystal, which counts as a tie, and has nearly the same volume.", "The lowest calculated mixture of competing phases rests on the fitted energy of W, with which that metal's compounds are usually off by 0.1 eV for each of its atoms, and seldom by over 0.3. Alloys and other metal-rich compounds of W are left out in r²SCAN+U, and one of them might lower the mixture.", "The magnetic order is undecided, since the lowest states are too close to rank with confidence.", "The gap depends on the order: in r²SCAN+U and on the same k-points, another state, with a net moment of 1.0 μB per formula unit, has a gap that is 0.17 eV narrower.", "Occupations of the d shells' natural orbitals, out of 1 for each spin, with U = 3 eV on W: W, majority 0.94, 0.38 × 2, 0.29 × 2 and minority 0.37 × 2, 0.27 × 2, 0.22.", "The electrons with a U may settle in several states, and this is the lowest that a search found in this cell. The orbitals with a U have less symmetry than the starting structure, and the atoms were free to follow."]}, "run_times": {"relaxation_and_ground_state": ["The learned potential PET-MAD, first guess at the structure, which DFT may not use (10 atoms): 11 s on 4 vCPUs (Intel Xeon).", "r²SCAN+U single point, 17 runs: from 9 s (10 atoms, 4×4×4 k-mesh, light settings) to 2.1 min (10 atoms, 4×4×4 k-mesh, spin-polarised) on 4 vCPUs (Intel Xeon), summing to 14 min.", "r²SCAN+U search for the lowest filling of the orbitals, 3 runs (spin-polarised, light settings): from 69 s (20 atoms, 15 k-points) to 2.9 min (10 atoms, 16 k-points) on 4 vCPUs (Intel Xeon), summing to 5.6 min.", "r²SCAN+U relaxation (10 atoms, 5×5×5 k-mesh, spin-polarised, 6 steps): 2.7 min on 4 vCPUs (Intel Xeon).", "r²SCAN+U relaxation, 4 runs (spin-polarised): from 27 s (10 atoms, 6×6×6 k-mesh, 2 steps) to 6.8 min (10 atoms, 5×5×5 k-mesh, 15 steps) on 16 vCPUs (Intel Xeon), summing to 9.7 min.", "r²SCAN+U single point with band energies, 4 runs (20 atoms, spin-polarised): from 29 s (24 k-points, bands at 14 k-points) to 75 s (108 k-points, bands at 63 k-points) on 16 vCPUs (Intel Xeon), summing to 3.6 min.", "r²SCAN+U+SOC single point with band energies (20 atoms, 24 k-points, bands at 14 k-points): 3.9 min on 16 vCPUs (Intel Xeon).", "Together these used 6.1 vCPU-hours."]}}